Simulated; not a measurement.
{"formula": "ZrTiZnAl", "space_group": "P4mm", "property": "optical response and colour of a metal", "method": {"name": "r²SCAN", "program": "dft", "known_error": "In our tests on 21 metals, its reflectance near 633 nm missed the measured one by 4 percentage points in the median, but by 19 to 28 in copper, TiN and AuAl₂, and in an earlier test by 38 in VN."}, "notes": ["The spectrum is that of independent particles, without local fields or spin–orbit coupling. The free electrons' damping isn't calculated, but taken as 0.1 eV. The transitions between bands are smeared by 0.1 eV, and their lifetimes, which would smooth peaks and dips, are left out.", "A reflectance is a flat surface's at normal incidence, and the colour is that of its mirror reflection in daylight. They and ε are means over polarisations. The film is free-standing and has that mean ε, and the sunlight is AM1.5G. The sphere is far smaller than the wavelength, and a value for a range is a mean over photon energy.", "These are the figures of the magnetic order that is given, and can change much with that order. The plasma energy and colour can be far off if the moments are false.", "The lowest plasmon is taken as the first energy at which ε₁ rises through zero with an ε₂ under 2, or under 5 if that zero is sharp. The strongest peak of energy loss can lie far higher. Over 8 eV ε₁ often grazes zero, so the plasmon can be many eV wide, and another zero could have counted. Its energy hasn't been tested against measurement.", "The remaining notes are on the crystal's structure and ground state.", "r²SCAN can give a metal moments that are too large, or that the real one lacks, and can choose the wrong order."], "caution": "The crystal's structure or ground state is in some doubt; see the notes after the results.", "values": {"unscreened_plasma_energy_of_free_electrons_eV": 3.83, "least_unscreened_plasma_energy_over_polarisations_eV": 2.54, "polarisation_of_plasmon_and_onset": "across c", "lowest_plasmon_eV": 15.94, "interband_onset_eV": null, "reflectance_percent": {"450 nm": 48, "550 nm": 52, "633 nm": 54, "650 nm": 54}, "permittivity_at_633_nm": {"ε1": -0.72, "ε2": 19}, "interband_ε2": {"0.5 eV": 65, "0.75 eV": 59, "1 eV": 35, "1.25 eV": 25, "1.5 eV": 22, "2 eV": 19, "3 eV": 13, "5 eV": 8.8}, "plasmonic_quality_−ε1/ε2_at_633_nm": 0.04, "colour_CIELAB": {"L*": 77, "a*": 0, "b*": 4, "C*": 4}, "sunlight_absorbed_by_an_opaque_piece_percent": 42, "daylight_through_a_10_nm_film_percent": 26, "width_of_hyperbolic_range_eV": 0.0, "absorption_of_a_small_sphere_in_water_um2_per_um3": {"400 to 700 nm": 16, "700 to 1350 nm": 5.6}, "mean_interband_ε2_from_800_to_2500_nm": 40}, "structure": {"cell": {"a": 2.947, "c": 7.969}, "sites": [["Zr", "1a", 0, 0, 0], ["Ti", "1a", 0, 0, 0.4916], ["Zn", "1b", 0.5, 0.5, 0.2584], ["Al", "1b", 0.5, 0.5, 0.7344]], "relaxed_in": "r²SCAN", "starting_structure": "a calculated one from the Alexandria database"}, "ground_state": {"method": "r²SCAN", "program": "dft", "energy_above_hull_meV_per_atom": 70, "magnetic_order": "ferromagnetic", "kind_of_order_is_decided_in_this_method": false}, "notes_on_the_results": {"notes": ["The free electrons' plasma energy is 3.83 eV (4.3 across c and 2.5 along c). The plasmon is given for light polarised across c, where the crystal conducts best. That polarisation's ε₁ first rises through zero at 2.64 eV, but with an ε₂ of 15 that is too damped to count as a plasmon. The lowest zero that is sharp, or has little loss, is the plasmon at 15.94 eV.", "For light polarised across c, the ε₂ of the transitions between bands is already over 1 at 0.3 eV, the lowest energy that is looked at, so no onset is given. A clear window, in which it stays under 1 just above the plasmon, is looked for only where the plasmon lies under 5 eV.", "The absorption of a small sphere of it in water has no strong, clear peak between 0.5 and 5 eV, but rises to 49 μm² per μm³ by 5 eV. The sphere's plasmon needs ε₁ near −3.5 and a small ε₂.", "From 5.74 eV to 6.60 eV, ε₁ is negative for one polarisation and positive for another, and that is the widest of several such stretches. But to count as hyperbolic it has to be larger in size than ε₂ in both, and no such range is 0.05 eV wide. Within that stretch it comes nearest at 6.16 eV, where ε is −3.0 + 10i across c and 1.1 + 7.3i along c.", "The remaining notes are on the crystal's structure and ground state.", "The magnetic order is undecided, since the lowest states are too close to rank with confidence."]}, "run_times": {"this_property": ["r²SCAN single point with independent-particle optics (4 atoms, 3,072 k-points, 1,536-point k-mesh for the optics, 53 bands, k·p interpolation between the k-points, spin-polarised): 2.1 min on 4 vCPUs (AMD EPYC)."]}}